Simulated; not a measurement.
{"formula": "CrPaO4", "space_group": "Pbcn", "property": "orbital make-up of the electronic states", "method": {"name": "r²SCAN+U (U = 1 eV on Cr), with Löwdin's projections of the states", "program": "our DFT code", "known_error": "In our tests on eleven compounds of Cr to Ni, VASP's U, which acts on other orbitals than our DFT code's, gave the d states 1 to 9 points more of the valence edge, in one made the lowest empty state another band's, and moved the d states' centre up by up to 0.4 eV and the anion's p down by up to 0.6 in the five where those were compared, while another choice of orbitals often changes a share by 10 to 60% of itself."}, "notes": ["Our DFT code projects the states on free atoms' orbitals, made orthogonal by Löwdin's method, and our own script averages over energy, so counts and shares are approximate.", "A shell's centre is the mean energy of the middle 80% of its filled states, over all its element's atoms, and its marks are the means around their 10% and 90% points. Its count includes its share of the bonds, so a formally empty shell has one too.", "What a shell has below the lowest energy that is counted, as in the 2s bands of N, O and F, is left out, so its count can be short.", "Energies are from the valence-band top, and states are counted down to −12 eV. A shell may have gaps between its marks, so its centre is a mean and needn't be a level. Weight in a distant band can pull a mark far out, and the centre too.", "The U lowers the filled states of the shell that it acts on and raises the empty ones, so these figures depend on its size.", "In reality the 5f states of Pa are much changed by spin–orbit coupling and by correlation, which are left out, so their figures are only a rough guide.", "The shares of the highest filled and the lowest empty state are means over any states that are degenerate with them. Those within 0.3 eV can differ, since a flatter band nearby can outweigh that state.", "The rest of the states lies in shells that aren't named, such as most elements' outer s, or in no orbital, as between the atoms. Most metals' empty p shells aren't projected on, so their neighbours' counts and shares take in part of that weight.", "The d shell of Pa is wide enough to take in part of the neighbours' states, so its weight in the filled states can be too high.", "The remaining notes are on the crystal's structure and ground state.", "Few compounds of Pa have been made, so a missing competing phase is likelier than usual.", "In our tests on oxides, the gap in r²SCAN with a U missed measured ones by 0.5 eV on average, and was about as often too wide as too narrow.", "With spin–orbit coupling a gap in r²SCAN+U is usually too narrow, so it needn't be nearer the real one than the gap without.", "r²SCAN+U can choose the wrong magnetic order, or give one to a crystal that really has none."], "values": {"filled_shells": {"Cr 3d": {"electrons_per_atom": 4.1, "centre_eV": -2.03, "lower_mark_eV": -4.8, "upper_mark_eV": -0.1}, "Pa 6d": {"electrons_per_atom": 1.5, "centre_eV": -4.13, "lower_mark_eV": -5.3, "upper_mark_eV": -1.9}, "Pa 5f": {"electrons_per_atom": 1.5, "centre_eV": -2.68, "lower_mark_eV": -4.3, "upper_mark_eV": -0.9}, "O 2p": {"electrons_per_atom": 4.7, "centre_eV": -3.11, "lower_mark_eV": -4.9, "upper_mark_eV": -1.3}}, "shares_within_0.3_eV_of_the_valence_band_top_percent": {"Cr 3d": 60, "O 2p": 30, "Pa 5f": 5, "Pa 6d": 2, "the rest": 3}, "shares_within_0.3_eV_of_the_conduction_band_bottom_percent": {"Pa 5f": 93, "Cr 3d": 4, "O 2p": 1, "Pa 6d": 1, "the rest": 1}, "shares_of_the_highest_filled_state_percent": {"Cr 3d": 56, "O 2p": 34, "Pa 5f": 6, "Pa 6d": 1, "the rest": 3}, "shares_of_the_lowest_empty_state_percent": {"Pa 5f": 96, "Cr 3d": 2, "O 2p": 1}}, "structure": {"cell": {"a": 4.965, "b": 11.874, "c": 5.076}, "sites": [["Cr", "4c", 0, 0.0627, 0.25], ["Pa", "4c", 0, 0.3348, 0.25], ["O", "8d", 0.2171, 0.1879, 0.0933], ["O", "8d", 0.2248, 0.0509, 0.5686]], "relaxed_in": "r²SCAN+U (U = 1 eV on Cr)", "starting_structure": "a guess, made by putting other elements into another crystal's structure, and relaxing or resizing it with learned potentials"}, "ground_state": {"method": "r²SCAN+U", "program": "our DFT code", "energy_above_hull_meV_per_atom": 0, "magnetic_order": "antiferromagnetic"}, "run_times": {"this_property": ["Our DFT code, r²SCAN+U single point with density of states (24 atoms, 75 k-points, 605-point k-mesh for the density of states, spin-polarised): 3.8 min on 16 vCPUs (Intel Xeon)."]}}